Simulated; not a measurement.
{"formula": "Ba2PtCu3Sb4", "space_group": "P-4m2", "property": "electric field gradients and quadrupole couplings", "method": {"name": "r²SCAN", "program": "dft", "known_error": "These runs use's own PAW data, which differ from the ground state's."}, "notes": ["The gradients are for atoms at rest. Vzz is the tensor's principal value of largest size. A coupling is the size of eQVzz/h, for the isotope's tabulated quadrupole moment Q (Stone, IAEA, INDC(NDS)-0833, 2021). A site's number counts its element's sites in the structure's order.", "Spin–orbit coupling is left out, which can move the gradients at and beside Pt and Sb. In our tests it moved some heavy elements' by next to nothing, and Bi's in Bi₂Se₃ by over half.", "We haven't compared a gradient at Pt with measurement, so the known error doesn't cover it."], "caution": "Some of these results are doubtful; see the notes after them.", "values": {"sites": {"Ba": {"Vzz_1e21_V_per_m2": -1.56, "asymmetry": 0.73, "isotope": "137Ba", "quadrupole_coupling_size_MHz": 8.88, "highest_NQR_line_MHz": 4.82}, "Pt": {"Vzz_1e21_V_per_m2": 1.37, "asymmetry": 0.0, "Vzz_axis": "along c"}, "Cu1": {"Vzz_1e21_V_per_m2": 0.05, "asymmetry": 0.0, "isotope": "63Cu", "quadrupole_coupling_size_MHz": 0.254, "highest_NQR_line_MHz": 0.127}, "Cu2": {"Vzz_1e21_V_per_m2": -0.72, "asymmetry": 0.55, "isotope": "63Cu", "quadrupole_coupling_size_MHz": 3.82, "highest_NQR_line_MHz": 2.01}, "Sb1": {"Vzz_1e21_V_per_m2": -31.3, "asymmetry": 0.0, "isotope": "121Sb", "quadrupole_coupling_size_MHz": 411, "highest_NQR_line_MHz": 123}, "Sb2": {"Vzz_1e21_V_per_m2": -28.6, "asymmetry": 0.0, "isotope": "121Sb", "quadrupole_coupling_size_MHz": 375, "highest_NQR_line_MHz": 113}, "Sb3": {"Vzz_1e21_V_per_m2": -5.54, "asymmetry": 0.64, "isotope": "121Sb", "quadrupole_coupling_size_MHz": 72.8, "highest_NQR_line_MHz": 20.4}}}, "structure": {"cell": {"a": 4.74, "c": 10.61}, "sites": [["Ba", "2g", 0, 0.5, 0.2422], ["Pt", "1a", 0, 0, 0], ["Cu", "1b", 0.5, 0.5, 0], ["Cu", "2g", 0, 0.5, 0.624], ["Sb", "1c", 0.5, 0.5, 0.5], ["Sb", "1d", 0, 0, 0.5], ["Sb", "2g", 0, 0.5, 0.8759]], "relaxed_in": "r²SCAN", "starting_structure": "a calculated one from the Alexandria database"}, "ground_state": {"method": "r²SCAN", "program": "dft", "energy_above_hull_meV_per_atom": 63, "magnetic_order": "none"}, "notes_on_the_results": {"notes": ["At Pt, a coarser mesh of k-points changes the gradient by 7%.", "By Löwdin's projections in the DFT code, Pt's d orbitals hold 9.15 electrons, and dxy + dx²−y² − (dxz + dyz)/2 − dz² is 0.00, with z along the axis of Vzz. These counts move charge from anions to cations, so they compare only between sites with like neighbours, and to about 0.03 electron. A positive imbalance makes Vzz more positive, but uneven p orbitals, which aren't counted, often outweigh it.", "The gradient at Pt is what is left of large parts that cancel.", "At Ba, Cu1, Cu2, Sb1, Sb2 and Sb3, a coarser mesh of k-points may change the gradient by up to a quarter, or by 0.04 × 10²¹ V/m² where it is small."]}, "run_times": {"this_property": ["r²SCAN single point with electric field gradients (10 atoms, 1,620 k-points): 3.5 min on 4 vCPUs (Intel Xeon).", "r²SCAN single point with electric field gradients on a coarser k-mesh as a check (10 atoms, 768 k-points): 2.7 min on 4 vCPUs (Intel Xeon).", "r²SCAN single point (10 atoms, 384 k-points): 51 s on 4 vCPUs (AMD EPYC).", "Together these used 28 vCPU-minutes."]}}